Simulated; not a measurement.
{"formula": "Sr3BiO6", "space_group": "P2_1/c", "property": "band gap", "method": {"name": "HSE06, without phonons or spin–orbit coupling", "program": "dft", "known_error": "We have no test on such magnets, and in our tests on 44 magnetic insulators of 3d metals HSE06 missed the measured gap by 0.7 eV on average."}, "notes": ["HSE06 with spin–orbit coupling isn't set up here for magnets.", "Spin–orbit coupling, which is left out, may change this gap.", "The remaining notes are on the crystal's structure and ground state.", "r²SCAN can give a metal moments that are too large, or that the real one lacks, and can choose the wrong order."], "caution": "The crystal's structure or ground state is in some doubt; see the notes after the results.", "values": {"band_gap_eV": 0.19, "gap_type": "direct", "valence_top_at": "Γ", "conduction_bottom_at": "Γ", "least_direct_gap_eV": 0.19, "band_gap_with_spin_orbit_eV": null, "sizes_of_the_largest_moments_within_atomic_spheres_μB": {"O": 0.27}}, "structure": {"cell": {"a": 6.005, "b": 6.266, "c": 10.407, "beta": 124.75}, "sites": [["Sr", "2a", 0, 0, 0], ["Sr", "4e", 0.2226, 0.0543, 0.7432], ["Bi", "2d", 0.5, 0, 0.5], ["O", "4e", 0.1687, 0.1842, 0.4471], ["O", "4e", 0.2456, 0.7274, 0.4246], ["O", "4e", 0.3955, 0.0614, 0.2728]], "relaxed_in": "r²SCAN", "starting_structure": "a calculated one from the Alexandria database"}, "ground_state": {"method": "r²SCAN", "program": "dft", "energy_above_hull_meV_per_atom": 81, "band_gap_eV": 0.0, "band_gap_with_spin_orbit_eV": 0.0, "magnetic_order": "ferromagnetic", "kind_of_order_is_decided_in_this_method": false}, "notes_on_the_results": {"notes": ["Both edges belong to the minority spin.", "The remaining notes are on the crystal's structure and ground state.", "The magnetic order is undecided, since the lowest states are too close to rank with confidence.", "The crystal's carriers and moments are those of holes in its anions' p bands. A functional without exact exchange spreads such holes too far, and so can a hybrid on the same symmetric structure. A real crystal would probably trap them, on single anions or in bonds between two, and not be a magnetic metal."]}, "run_times": {"this_property": ["HSE06 single point with band energies, 2 runs (20 atoms, 54 k-points, spin-polarised): 1.9 min (bands at 8 k-points) and 2.0 min (bands at 5 k-points) on 16 vCPUs (AMD EPYC)."]}}